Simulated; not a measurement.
{"formula": "Y3Ga3Cr2O12", "space_group": "Ia-3d", "property": "band gap and magnetic moments under pressure", "method": {"name": "r²SCAN+U (U = 1 eV on Cr), from cells of slightly less and more volume with the shape and atoms relaxed, at 0 K", "program": "dft", "known_error": "In our tests of r²SCAN on nine mostly stiff crystals without moments, the gap's dE/d ln V was on average 1.0 eV from the measured one and its dE/dP 7 meV per GPa, though a soft crystal's error per GPa can be many times that, and those tests say nothing of a magnet's slopes."}, "notes": ["The remaining notes are on the crystal's structure and ground state.", "In our tests on oxides, the gap in r²SCAN with a U missed measured ones by 0.5 eV on average, and was about as often too wide as too narrow.", "r²SCAN+U can choose the wrong magnetic order, or give one to a crystal that really has none."], "caution": "The crystal's structure or ground state is in some doubt; see the notes after the results.", "structure": {"cell": {"a": 12.286}, "sites": [["Y", "24c", 0.125, 0, 0.25], ["Ga", "24d", 0.375, 0, 0.25], ["Cr", "16a", 0, 0, 0], ["O", "96h", 0.0276, 0.056, 0.6505]], "relaxed_in": "r²SCAN+U (U = 1 eV on Cr)", "starting_structure": "a calculated one from the Materials Project"}, "values": {"gap_slope_with_pressure_meV_per_GPa": 10.3, "gap_slope_with_log_volume_eV": -1.81, "least_direct_gap_slope_with_log_volume_eV": -1.73, "log_moment_slope_with_log_volume": 0.12, "hydrostatic_bulk_modulus_GPa": 177}, "ground_state": {"method": "r²SCAN+U", "program": "dft", "energy_above_hull_meV_per_atom": 0, "band_gap_eV": 3.5, "magnetic_order": "antiferromagnetic", "kind_of_order_is_decided_in_this_method": false}, "notes_on_the_results": {"notes": ["With 2% less and more volume (steps of 0.02 in ln V), and the shape and atoms relaxed, in the same magnetic order, the pressure changes by +3.70 and −3.37 GPa, which is a bulk modulus of 177 GPa.", "The r²SCAN+U gap changes by +35 meV when squeezed and by −38 meV when stretched, so dE/d ln V is −1.81 eV and dE/dP is 10.3 meV per GPa.", "The least direct gap changes by +33 meV when squeezed and by −36 meV when stretched, so its dE/d ln V is −1.73 eV and its dE/dP is 9.8 meV per GPa.", "The integral of the spin density's size, which is 0.32 μB per atom, changes by −0.24% when squeezed and by +0.25% when stretched, so d ln m/d ln V is 0.12.", "The remaining notes are on the crystal's structure and ground state.", "The magnetic order is undecided, since the lowest states are too close to rank with confidence."]}, "run_times": {"this_property": ["r²SCAN+U relaxation in a fixed cell, 3 runs (80 atoms, 4×4×4 k-mesh, spin-polarised): from 1.9 min (1 step) to 3.0 min (4 steps) on 16 vCPUs (Intel Xeon), summing to 7.2 min.", "r²SCAN+U single point with band energies, 3 runs (80 atoms, 4×4×4 k-mesh, bands at 18 k-points, spin-polarised): 80 to 94 s each on 16 vCPUs (Intel Xeon), summing to 4.3 min.", "Together these used 3.1 vCPU-hours."]}}